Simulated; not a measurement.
{"subject": "Diffusion of one In adatom on bare monoclinic ZrO₂(-111)", "series": ["Adatoms on bare monoclinic ZrO₂(-111), in which the adatom changes", "In adatoms on bare faces of compounds and semiconductors, in which the substrate changes"], "substrate": "The cell has Zr₃₆O₇₂ and one adatom, in 11.97 × 12.18 Å at 114°, and is 24.3 Å high. The slab was cut from the bulk crystal, with 3 trilayers, of which the lowest is held. Its back is bare. Its lattice constants are r²SCAN+rVV10's. The clean slab was relaxed in each semilocal method, also from one random shake, which found nothing lower by over 0.02 eV.", "method": {"r²SCAN+rVV10": "Plane-wave PAW in the DFT code, with a cutoff of 570 eV (the middle of a smooth one), 2 × 2 k-points centred on Γ, Gaussian smearing of 0.01 eV extrapolated to zero, and a dipole correction. Spin is collinear, with a free moment. Each site and saddle is converged to 0.03 eV/Å on DFT's own forces, and each saddle's DFT curvature along its path is negative or nearly zero, unless a doubt says otherwise. Forces had an SCF tolerance of 1e-6 eV an atom, which is looser than the default. Each energy had the default, and the program's search for lower electronic states.", "rev-vdW-DF2": "Converged in the same way in the same cell, with a cutoff of 510 eV. Its points began at r²SCAN+rVV10's, and it had no search of its own for other sites or paths.", "PBEsol": "Converged in the same way in the same cell, with a cutoff of 510 eV. Its points began at r²SCAN+rVV10's, and it had no search of its own for other sites or paths.", "HSE06+D3(BJ)": "Single points on r²SCAN+rVV10's structures, at 510 eV, with the search for lower electronic states. D3 has its published weights, under which its coefficients can jump along a path, so the barriers are HSE06's without it. Only each route's highest saddle was repeated.", "search": "The learned potential PET-MAD-S v1.6.0, corrected to this case's 310 r²SCAN+rVV10 points, proposed the structures. From 30 unlike places it found 10 sites and traced 20 paths between sites. Exchange with the surface's atoms isn't covered. Every energy here is DFT's, but which sites a saddle joins, and the stability of each point in other directions, rest on that corrected potential. One more round let routes stop at minima beneath the surface that lie above the lowest site, and gave no clearly lower route on the corrected potential.", "left_out": "The energies have no zero-point or thermal part, and no spin–orbit coupling. The cell is neutral, and the surface has no defects but those named."}, "known_errors": ["Against 87 measured barriers on flat faces, mostly of metals, r²SCAN+rVV10's median error is 26% (0.08 eV), more often too high than too low, which misses our mark of 20%. Between cases that share an adatom or a substrate and differ by over 0.1 eV, it has the right order in 169 of 186 pairs, with a mean error of 47% of the mean difference. The measurements have errors too, and those of different laboratories sometimes differ severalfold. Only 9 of them aren't on metals (Ge(001), Si(001), TiO2(110), graphene), and there the median error is 31% (0.09 eV), or 26% in PBEsol.", "Against 26 measured adsorption energies of metal atoms, nearly all on metals, r²SCAN+rVV10's median error is 26% (0.53 eV; always guessing the measured median gives 15%), and it binds too strongly in 21. That misses our mark of 10%.", "A harder search from other starts, begun on another potential, was made for 19 random cases of this sort (4 slower ones, on the less symmetric faces above all, had not ended, and may do worse). It changed 1 of 18 barriers by over 0.03 eV (+0.12 eV), and 3 more had a value in only one of the searches. Rearranged structures are only met by chance, and it met one over 0.1 eV below the usual search's lowest in 4 of those cases. In one its lowest site was 0.1 eV (3%) lower.", "Thicker or wider slabs of this sort weren't tried with an adatom."], "meanings": "An adsorption energy is from the clean slab and the free atom, and is negative where the atom binds. A barrier for hopping is the highest saddle on the lowest route that was found from the adatom's lowest site to a copy of it, less that site's energy. A structure counts as rearranged, and not as a site, if an atom of the slab has left its place, or if the adatom lies over 2 Å below where it would touch the slab from above (by covalent radii).", "energies_eV": {"barrier for hopping, in the easiest direction": {"r²SCAN+rVV10": 0.376, "rev-vdW-DF2": 0.316, "PBEsol": 0.38, "HSE06": 0.282}, "barrier for hopping, in any other direction": {"r²SCAN+rVV10": 0.456, "rev-vdW-DF2": 0.386, "PBEsol": 0.477, "HSE06": 0.315}, "adsorption energy": {"r²SCAN+rVV10": -1.572, "rev-vdW-DF2": -1.381, "PBEsol": -1.467, "HSE06+D3(BJ)": -1.489}}, "agreement_between_methods": ["The barrier for hopping spans 0.098 eV among these 4 methods, or 29% of their mean size.", "The adsorption energy spans 0.191 eV among these 4 methods, or 13% of their mean size.", "They agree on the sign of each energy that more than one of them gives."], "rates_per_second": {"about": "At 25, 100, 250 and 400 °C, for crossing one copy of that saddle from the site that its barrier counts from, by transition-state theory with no tunnelling or recrossing. Every method takes r²SCAN+rVV10's prefactors, which treat the adatom alone, on a held slab, as a quantum harmonic oscillator. The prefactors haven't been checked against measurements, and an error of 0.1 eV in a barrier changes a rate 49-fold at 25 °C and 5.6-fold at 400 °C.", "hopping, in the easiest direction": {"prefactor": "2.4e12, 2.4e12, 2.4e12, 2.4e12 (from vibrations of 1.8, 2.2 and 3.3 THz at the site, and 1.8 and 3.0 THz across the saddle)", "r²SCAN+rVV10": "1.1e6, 2.0e7, 5.7e8, 3.6e9", "rev-vdW-DF2": "1.1e7, 1.3e8, 2.1e9, 1.0e10", "PBEsol": "9.0e5, 1.8e7, 5.2e8, 3.4e9", "HSE06": "4.1e7, 3.7e8, 4.6e9, 1.8e10", "fastest_over_slowest": "45, 21, 8.8, 5.4"}, "hopping, in any other direction": {"prefactor": "3.9e12, 3.9e12, 3.9e12, 3.9e12 (from vibrations of 1.8, 2.2 and 3.3 THz at the site, and 1.1 and 3.0 THz across the saddle)", "r²SCAN+rVV10": "7.7e4, 2.7e6, 1.6e8, 1.5e9", "rev-vdW-DF2": "1.2e6, 2.4e7, 7.5e8, 5.0e9", "PBEsol": "3.4e4, 1.4e6, 9.9e7, 1.0e9", "HSE06": "1.9e7, 2.2e8, 3.6e9, 1.7e10", "fastest_over_slowest": "5.5e2, 1.5e2, 36, 16"}}, "routes_in_r²SCAN+rVV10": {"barrier for hopping, in the easiest direction": "On the corrected potential the route has 4 moves, of 1.6, 2.7, 0.9 and 3.4 Å, and advances by (0.7, 7.4) Å.", "barrier for hopping, in any other direction": "On the corrected potential the route has 5 moves, of 1.6, 0.2, 3.6, 2.7 and 1.6 Å, and advances by (-6.3, -3.7) Å. A move of under 0.3 Å is the surface's own rearrangement, such as a dimer's flip."}, "sites_and_saddles_in_r²SCAN+rVV10": {"lowest site": {"nearest_neighbours_A": "1 O at 2.32, 1 O at 2.53, 1 Zr at 3.24, 1 Zr at 3.26, 1 O at 3.38, 1 O at 3.45, 1 Zr at 3.54", "height_over_the_clean_slab's_outermost_atom_A": 1.18, "most_displaced_atom_of_the_slab": "O, by 0.20 Å", "adatom's_Bader_charge_e": 0.3, "adatom's_Hirshfeld_moment_muB": 0.38, "cell's_moment_muB": 1.0, "highest_filled_and_lowest_empty_level_at_the_sampled_k_points_from_the_vacuum_eV": {"r²SCAN+rVV10": [-3.91, -2.94], "HSE06+D3(BJ)": [-3.97, -2.64]}, "atoms_around_the_adatom_A": "In 0.00 0.00 0.00; O 0.09 2.01 -1.15; O -0.07 -0.31 -2.51; Zr -2.09 -0.91 -2.31; Zr 1.28 1.31 -2.70; O -2.66 1.20 -1.72; O -0.78 -2.66 -2.07; Zr 1.15 -2.14 -2.57; O 3.10 1.28 -1.65; Zr -1.42 3.04 -2.11; O 2.37 -0.56 -3.32"}, "saddle of the hop in the easiest direction": {"energy_over_the_lowest_site_eV": 0.376, "nearest_neighbours_A": "1 O at 2.43, 1 O at 3.02, 1 Zr at 3.11, 1 Zr at 3.37", "height_over_the_clean_slab's_outermost_atom_A": 1.39, "most_displaced_atom_of_the_slab": "O, by 0.15 Å", "adatom's_Bader_charge_e": 0.26, "adatom's_Hirshfeld_moment_muB": 0.48, "cell's_moment_muB": 1.0, "highest_filled_and_lowest_empty_level_at_the_sampled_k_points_from_the_vacuum_eV": {"r²SCAN+rVV10": [-4.14, -2.89], "HSE06+D3(BJ)": [-4.24, -2.65]}, "adatom's_rough_share_of_the_motion_along_the_path": 0.96, "atoms_around_the_adatom_A": "In 0.00 0.00 0.00; O -0.62 -0.63 -2.27; O 0.16 1.69 -2.50; Zr 1.39 -0.11 -2.78; Zr -1.89 1.15 -2.54; O -0.39 -3.18 -1.37; O -3.07 -0.43 -1.87; Zr -1.94 -2.34 -2.30; O 3.30 -0.54 -2.00"}, "saddle of the hop in another direction": {"energy_over_the_lowest_site_eV": 0.456, "nearest_neighbours_A": "1 O at 2.35, 1 Zr at 3.33, 1 Zr at 3.57", "height_over_the_clean_slab's_outermost_atom_A": 1.67, "most_displaced_atom_of_the_slab": "Zr, by 0.07 Å", "adatom's_Bader_charge_e": 0.2, "adatom's_Hirshfeld_moment_muB": 0.52, "cell's_moment_muB": 1.0, "highest_filled_and_lowest_empty_level_at_the_sampled_k_points_from_the_vacuum_eV": {"r²SCAN+rVV10": [-3.84, -2.91], "HSE06+D3(BJ)": [-3.89, -2.57]}, "adatom's_rough_share_of_the_motion_along_the_path": 0.93, "atoms_around_the_adatom_A": "In 0.00 0.00 0.00; O 0.50 0.69 -2.19; Zr 1.11 -1.43 -2.79; Zr -1.42 1.10 -3.09; O -0.13 -2.98 -2.13; O -0.95 -0.92 -3.59; O 3.21 1.69 -1.67; O -3.07 -2.00 -1.67; Zr 1.72 2.62 -2.59"}, "other site 1": {"energy_over_the_lowest_site_eV": 0.005, "nearest_neighbours_A": "1 O at 2.32, 1 O at 2.50, 1 Zr at 3.11, 1 O at 3.51, 1 Zr at 3.63", "height_over_the_clean_slab's_outermost_atom_A": 1.61, "most_displaced_atom_of_the_slab": "Zr, by 0.13 Å", "adatom's_Bader_charge_e": 0.35, "adatom's_Hirshfeld_moment_muB": 0.38, "cell's_moment_muB": 1.0, "highest_filled_and_lowest_empty_level_at_the_sampled_k_points_from_the_vacuum_eV": {"r²SCAN+rVV10": [-3.89, -2.89]}, "atoms_around_the_adatom_A": "In 0.00 0.00 0.00; O 1.50 0.79 -1.59; O -1.25 -0.26 -2.15; Zr -0.06 1.85 -2.51; O 1.38 -1.68 -2.76; Zr -0.66 -2.27 -2.76; Zr 2.58 -0.01 -3.07"}, "other site 2": {"energy_over_the_lowest_site_eV": 0.033, "nearest_neighbours_A": "1 O at 2.39, 1 O at 2.41, 1 Zr at 3.21, 1 O at 3.23, 1 Zr at 3.40", "height_over_the_clean_slab's_outermost_atom_A": 1.45, "most_displaced_atom_of_the_slab": "O, by 0.87 Å", "adatom's_Bader_charge_e": 0.38, "adatom's_Hirshfeld_moment_muB": 0.45, "cell's_moment_muB": 1.0, "highest_filled_and_lowest_empty_level_at_the_sampled_k_points_from_the_vacuum_eV": {"r²SCAN+rVV10": [-3.89, -2.94]}, "atoms_around_the_adatom_A": "In 0.00 0.00 0.00; O -1.46 1.12 -1.53; O 1.42 1.32 -1.43; Zr -0.48 -1.91 -2.54; O 1.51 -1.12 -2.62; Zr -0.02 2.44 -2.37; Zr 2.64 0.60 -2.90"}, "other site 3": {"energy_over_the_lowest_site_eV": 0.038, "nearest_neighbours_A": "1 O at 2.31, 1 O at 2.56, 1 Zr at 3.21, 1 Zr at 3.31", "height_over_the_clean_slab's_outermost_atom_A": 1.36, "most_displaced_atom_of_the_slab": "O, by 0.16 Å", "adatom's_Bader_charge_e": 0.3, "adatom's_Hirshfeld_moment_muB": 0.44, "cell's_moment_muB": 1.0, "highest_filled_and_lowest_empty_level_at_the_sampled_k_points_from_the_vacuum_eV": {"r²SCAN+rVV10": [-3.83, -2.84]}, "atoms_around_the_adatom_A": "In 0.00 0.00 0.00; O -0.55 -1.80 -1.34; O -0.86 0.69 -2.32; Zr 1.16 1.25 -2.72; Zr -2.18 -0.98 -2.30; O 1.55 -0.75 -3.30; O 3.12 0.84 -1.98; O -3.28 0.94 -1.84; O -0.03 3.04 -2.47; Zr 0.54 -2.68 -2.82; O 2.38 -2.76 -1.80; Zr -2.06 2.49 -2.53"}}, "clean_surface": {"band_edges_on_a_Γ_centred_2x2_mesh_from_the_vacuum_eV": {"r²SCAN+rVV10": [-6.85, -2.73], "HSE06+D3(BJ)": [-7.54, -2.34]}, "the_same_at_the_k_points_of_the_adatom's_runs,_which_can_miss_the_edges": {"r²SCAN+rVV10": [-6.85, -2.73], "HSE06+D3(BJ)": [-7.54, -2.34]}}, "free_atom": {"moment_muB": {"r²SCAN+rVV10": 1.0, "rev-vdW-DF2": 1.0, "PBEsol": 1.0, "HSE06+D3(BJ)": 1.0}}, "run_times": ["r²SCAN+rVV10 relaxation of a clean slab (108 atoms): 218 s on 16 vCPUs (AMD EPYC).", "search for sites and paths on the learned potential PET-MAD-S v1.6.0 (109 atoms): 2,208 s on 16 vCPUs (AMD EPYC).", "r²SCAN+rVV10 single points that steer the search in the DFT code, 38 runs (109 atoms): 141 to 655 s each on 16 vCPUs (AMD EPYC, AMD EPYC 9755, Intel Xeon, Intel Xeon 6975P-C, Intel Xeon Platinum 8124M, Intel Xeon Platinum 8259CL).", "search for sites and paths on the learned potential PET-MAD-S v1.6.0, corrected to the DFT points so far, 13 runs (109 atoms): 1,290 to 8,507 s each on 16 vCPUs (AMD EPYC, Intel Xeon).", "r²SCAN+rVV10 points that settle a minimum, and its search for lower states, in the DFT code, 3 runs (109 atoms): 949 to 1,602 s each on 16 vCPUs (AMD EPYC, Intel Xeon).", "r²SCAN+rVV10 points that settle a saddle, and its search for lower states, in the DFT code, 15 runs (109 atoms): 230 to 2,166 s each on 16 vCPUs (AMD EPYC, Intel Xeon).", "r²SCAN+rVV10 points that settle a minimum, and its search for lower states, in the DFT code, 6 runs (109 atoms): 50 to 93 s each on one H100.", "r²SCAN+rVV10 points that settle a saddle, and its search for lower states, in the DFT code, 7 runs (109 atoms): 57 to 205 s each on one H100.", "r²SCAN+rVV10 single points that steer the search in the DFT code, 7 runs (109 atoms): 14 to 25 s each on one H100.", "r²SCAN+rVV10 single point of a clean slab, with the search for lower states, in the DFT code (108 atoms): 150 s on 16 vCPUs (AMD EPYC).", "r²SCAN+rVV10 states of a free atom in the DFT code (1 atoms): 224 s on 8 vCPUs (AMD EPYC).", "r²SCAN+rVV10 single point of a clean slab, for its band edges, in the DFT code (108 atoms): 8 s on one H200.", "r²SCAN+rVV10 single points for the adatom's vibrations in the DFT code, 3 runs (109 atoms): 33 to 35 s each on one H100.", "rev-vdW-DF2 relaxation of a clean slab, 2 runs (108 atoms): 67 to 206 s each on 16 vCPUs (AMD EPYC).", "rev-vdW-DF2 single point of a clean slab, with the search for lower states, in the DFT code (108 atoms): 173 s on 16 vCPUs (AMD EPYC).", "rev-vdW-DF2 states of a free atom in the DFT code (1 atoms): 142 s on 8 vCPUs (AMD EPYC).", "rev-vdW-DF2 points that settle a saddle, and its search for lower states, in the DFT code, 2 runs (109 atoms): 38 to 44 s each on one H100.", "rev-vdW-DF2 points that settle a minimum, and its search for lower states, in the DFT code, 3 runs (109 atoms): 39 to 51 s each on one H100.", "PBEsol relaxation of a clean slab, 2 runs (108 atoms): 64 to 181 s each on 16 vCPUs (AMD EPYC).", "PBEsol single point of a clean slab, with the search for lower states, in the DFT code (108 atoms): 227 s on 16 vCPUs (Intel Xeon).", "PBEsol states of a free atom in the DFT code (1 atoms): 118 s on 8 vCPUs (AMD EPYC).", "PBEsol points that settle a saddle, and its search for lower states, in the DFT code, 2 runs (109 atoms): 33 to 38 s each on one H100.", "PBEsol points that settle a minimum, and its search for lower states, in the DFT code, 3 runs (109 atoms): 34 to 60 s each on one H100.", "HSE06+D3(BJ) single point of a clean slab, with the search for lower states, in the DFT code (108 atoms): 49 s on one H200.", "HSE06+D3(BJ) states of a free atom in the DFT code (1 atoms): 234 s on 8 vCPUs (AMD EPYC).", "HSE06+D3(BJ) single point of a clean slab, for its band edges, in the DFT code (108 atoms): 12 s on one H200.", "HSE06+D3(BJ) single points, with the search for lower states, in the DFT code (109 atoms): 153 s on one H100."]}